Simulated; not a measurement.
{"formula": "CaCu3Sn2", "space_group": "C2/m", "property": "orbital make-up of the electronic states", "method": {"name": "r²SCAN, with Löwdin's projections of the states", "program": "our DFT code", "known_error": "In our tests on 61 crystals, our DFT code and VASP agreed within 0.05 eV on a centre and 1 point on a share nine times in ten, but another choice of orbitals often changes a share by 10 to 60% of itself, and typically moves a centre by 0.1 eV, or by 0.3 for an early metal's d and 0.7 for a metal's p."}, "notes": ["Our DFT code projects the states on free atoms' orbitals, made orthogonal by Löwdin's method, and our own script averages over energy, so counts and shares are approximate.", "A shell's centre is the mean energy of the middle 80% of its filled states, over all its element's atoms, and its marks are the means around their 10% and 90% points. Its count includes its share of the bonds, so a formally empty shell has one too.", "Energies are from the Fermi level, and states are counted down to −12 eV, or −17 for Sn 5s and Sn 5p. A shell may have gaps between its marks, so its centre is a mean and needn't be a level. Weight in a distant band can pull a mark far out, and the centre too.", "Densities of states are of both spins, and are converged to about 5%, except beside narrow peaks and in dips. Those at the Fermi level are averaged over about 0.1 eV, so beside a steep edge they take in its tail.", "The rest of the states lies in shells that aren't named, such as most elements' outer s, or in no orbital, as between the atoms. Most metals' empty p shells aren't projected on, so their neighbours' counts and shares take in part of that weight.", "The empty d shell of Ca is projected on for the shares, and not for the counts.", "The d shell of Ca is wide enough to take in part of the neighbours' states, so its weight at the Fermi level can be too high.", "These states are calculated without spin–orbit coupling, which would split Sn 5p."], "structure": {"cell": {"a": 16.482, "b": 4.31, "c": 7.502, "beta": 115.78}, "sites": [["Ca", "4i", 0.1507, 0, 0.0969], ["Cu", "4i", 0.0129, 0, 0.6693], ["Cu", "4i", 0.3003, 0, 0.5301], ["Cu", "4i", 0.4156, 0, 0.3803], ["Sn", "4i", 0.1814, 0, 0.6698], ["Sn", "4i", 0.4706, 0, 0.7875]], "relaxed_in": "r²SCAN", "starting_structure": "a calculated one from the Alexandria database"}, "values": {"filled_shells": {"Cu 3d": {"electrons_per_atom": 9.8, "centre_eV": -3.22, "lower_mark_eV": -4.2, "upper_mark_eV": -2.2}, "Sn 5s": {"electrons_per_atom": 1.6, "centre_eV": -7.6, "lower_mark_eV": -9.6, "upper_mark_eV": -2.4}, "Sn 5p": {"electrons_per_atom": 3.5, "centre_eV": -2.79, "lower_mark_eV": -5.7, "upper_mark_eV": -0.5}}, "states_at_the_fermi_level_per_eV_per_atom": 0.35, "mean_states_per_eV_per_atom_in_ranges_from_the_fermi_level": {"−1.5 to 0 eV": 0.45, "−0.3 to 0 eV": 0.4, "0 to 0.3 eV": 0.36, "0 to 1.5 eV": 0.26}, "shares_at_the_fermi_level_percent": {"Sn 5p": 52, "Ca 3d": 17, "Cu 3d": 15, "Sn 5s": 3, "the rest": 14}, "states_at_the_fermi_level_per_eV_per_atom_of_its_element": {"Ca 3d": 0.35, "Cu 3d": 0.11, "Sn 5s": 0.03, "Sn 5p": 0.54}}, "ground_state": {"method": "r²SCAN", "program": "our DFT code", "energy_above_hull_meV_per_atom": 70, "magnetic_order": "none"}, "notes_on_the_results": {"notes": ["Within 1.5 eV of the Fermi level the density of states, per eV and atom and averaged over about 0.1 eV, is highest (0.59) at the lower end of that range. Within 1.5 eV of the Fermi level it is lowest (0.19) at +1.40 eV."]}, "run_times": {"this_property": ["Our DFT code, r²SCAN single point with density of states, 2 runs (12 atoms, 486 k-points, 2,560-point k-mesh for the density of states): 2.8 to 3.6 min each on 16 vCPUs (Intel Xeon).", "Of these, the runs added for the analysis of the shells (methods run: r²SCAN) used 58 vCPU-minutes.", "Of these, the runs added for the analysis of the Fermi level (methods run: r²SCAN) used 45 vCPU-minutes.", "A calculation may also rest on runs that weren't added for it."]}}